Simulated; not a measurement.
{"formula": "Cs2H2Te", "space_group": "C2/c", "property": "Bader charges", "method": {"name": "r²SCAN+rVV10, with Bader's analysis of the density", "program": "our DFT code", "known_error": "In our tests on over 100 crystals, our DFT code's and VASP's mean charges of an element differed by 0.01 e in the median, and by about 0.3 e at most, in perchlorates, where our DFT code's match a calculation with all the electrons."}, "notes": ["A Bader charge is not an oxidation state: in a salt it's usually smaller, and in an alloy it also counts how the atoms share the space.", "Our own script averages the atoms' charges, and gives any maximum of the density on a bond between two like atoms of a non-metal or metalloid to those atoms.", "The values leave out spin–orbit coupling.", "The remaining notes are on the crystal's structure and ground state.", "The gap in r²SCAN+rVV10 is typically 20 to 30% too narrow, by our tests.", "With spin–orbit coupling a gap in r²SCAN+rVV10 is usually too narrow, so it needn't be nearer the real one than the gap without."], "values": {"mean_charges_e": {"Cs": 0.74, "H": -0.02, "Te": -1.45}, "mean_basin_volumes_Å3": {"Cs": 42.5, "H": 11.2, "Te": 63.9}}, "structure": {"cell": {"a": 10.992, "b": 6.208, "c": 10.745, "beta": 110.89}, "sites": [["Cs", "8f", 0.1278, 0.2291, 0.1287], ["H", "8f", 0.2245, 0.2923, 0.4851], ["Te", "4e", 0, 0.7247, 0.25]], "relaxed_in": "r²SCAN+rVV10", "starting_structure": "a calculated one from the Alexandria database"}, "ground_state": {"method": "r²SCAN+rVV10", "program": "our DFT code", "energy_above_hull_meV_per_atom": 0, "magnetic_order": "none"}, "run_times": {"this_property": ["Our DFT code, r²SCAN+rVV10 single point with Bader charges (10 atoms, 108 k-points): 28 s on 4 vCPUs (AMD EPYC)."]}}